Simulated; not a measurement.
{"formula": "LaRuPN", "space_group": "P4/nmm", "property": "relaxed structure and formation energy", "method": {"name": "r²SCAN", "program": "dft", "known_error": "On compounds other than oxides and halides in our tests, it missed measured formation enthalpies by 0.06 eV per atom and volumes by 1.6% on average. Its competing phases and elements may have used any of our builds. Put on one zero, their energies agreed within 0.13 meV per atom in nine of ten, but about one magnetic run in fifty ended in another state."}, "notes": ["A learned potential took the relaxation's first steps, and DFT finished it. No distortion of lower symmetry was looked for, except any that an order of spins or orbitals brings, so the crystal may be unstable against one.", "The hull is built from a list of measured and predicted phases of these elements, in the same method. Most of those were relaxed by a learned potential and then loosely by DFT, which in a few left the potential's cell as it was.", "In our tests the cohesive energies of 22 transition metals missed by 0.4 eV per atom on average, and a compound carries its elements' errors in proportion.", "The states at the Fermi level are averaged over about 0.1 eV.", "Our list of phases has no other structure of this formula, so none was compared."], "structure": {"origin_choice": 2, "cell": {"a": 3.987, "c": 8.011}, "sites": [["La", "2c", 0.25, 0.25, 0.3332], ["Ru", "2a", 0.75, 0.25, 0], ["P", "2c", 0.25, 0.25, 0.8528], ["N", "2c", 0.25, 0.25, 0.6406]], "relaxed_in": "r²SCAN", "before_relaxation": {"source": "a calculated one from the Alexandria database", "space_group": "P4/nmm", "origin_choice": 2, "cell": {"a": 4.01, "c": 8.018}, "sites": [["La", "2c", 0.25, 0.25, 0.3335], ["Ru", "2a", 0.75, 0.25, 0], ["P", "2c", 0.25, 0.25, 0.8515], ["N", "2c", 0.25, 0.25, 0.639]]}}, "values": {"formation_energy_eV_per_atom": -1.353, "energy_above_hull_meV_per_atom": 0, "cohesive_energy_eV_per_atom": 5.95, "band_gap_eV": 0.0, "states_at_fermi_level_per_eV_per_atom": 0.3, "unenhanced_sommerfeld_coefficient_mJ_per_K2_per_mol_of_atoms": 0.71, "density_g_per_cm3": 7.43, "volume_Å3_per_atom": 15.92, "magnetic_order": "none", "dimensions_of_bonding": 3, "is_polar": false, "nearest_neighbours_Å": {"P–N": 1.7, "Ru–P": 2.32, "La–N": 2.46}, "neighbours": {"La": "5 N (1 at 2.46 and 4 at 2.83 Å), 4 P at 3.19 Å, 4 Ru at 3.33 Å and 8 La (4 at 3.89 and 4 at 3.99 Å) [1 more P at 3.85 Å]", "Ru": "4 P at 2.32 Å, 4 Ru at 2.82 Å and 4 La at 3.33 Å [RuP₄ tetrahedron, angles 105 to 119°]", "P": "1 N at 1.70 Å, 4 Ru at 2.32 Å and 4 La at 3.19 Å", "N": "1 P at 1.70 Å and 5 La (1 at 2.46 and 4 at 2.83 Å)"}, "lowest_mixture_of_other_formulas": [{"formula": "LaRu2P2", "space_group": "I4/mmm", "share_of_atoms": 0.5, "formation_energy_eV_per_atom": -1.155, "structure_is_from": "the Materials Project"}, {"formula": "La3PN5", "space_group": "I4/mcm", "share_of_atoms": 0.45, "formation_energy_eV_per_atom": -1.391, "structure_is_from": "OQMD"}, {"formula": "Ru", "share_of_atoms": 0.05}], "energy_above_that_mixture_meV_per_atom": -150}, "notes_on_the_results": {"notes": ["Through its 5 N, La shares edges with 8 La, and corners with 4 La (La–N–La 171°). That count leaves out Ru and P.", "The formation energy is relative to double hcp La, hcp Ru, black P (measured enthalpies usually start from red P or else from white P, which lies higher) and N₂ molecules.", "The relaxed crystal is itself among the listed phases, one from Alexandria.", "No lower state came from starting with parallel or opposed spins."]}, "run_times": {"relaxation_and_ground_state": ["The learned potential PET-MAD, first guess at the structure, which DFT may not use (8 atoms): 10 s on 4 vCPUs (AMD EPYC).", "r²SCAN single point, 9 runs (8 atoms): from 5 s (392 k-points, light settings) to 14 s (294 k-points, spin-polarised, light settings) on 4 vCPUs (AMD EPYC), summing to 80 s.", "r²SCAN single point, 4 runs (16 atoms, spin-polarised, light settings): from 7 s (196 k-points) to 10 s (192 k-points) on 16 vCPUs (AMD EPYC), summing to 33 s.", "r²SCAN relaxation (8 atoms, 294 k-points, 6 steps): 21 s on 4 vCPUs (AMD EPYC).", "r²SCAN single point with band energies (8 atoms, 384 k-points, bands at 164 k-points): 14 s on 4 vCPUs (AMD EPYC).", "Together these used 17 vCPU-minutes."]}}